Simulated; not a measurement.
{"formula": "V4OF11", "space_group": "P1", "property": "refractive index and optical absorption", "method": {"name": "r²SCAN+U by independent particles, moved to HSE06's gap, without excitons, local fields, phonons or spin–orbit coupling", "program": "dft", "known_error": "We have no test on magnets, and in our tests on 54 other crystals with direct gaps over 1.2 eV, it missed the refractive index measured below the gap by 3% on average."}, "notes": ["The onsets share the error of HSE06's gap. In our tests on seven magnetic oxides of Ti or V, HSE06's gap was 0.9 to 2.2 eV wider than the measured one.", "Coordinates of k are in the reciprocal axes of the conventional cell.", "The remaining notes are on the crystal's structure and ground state.", "In our tests on five chlorides and bromides, the gap in r²SCAN with a U was up to 1.5 eV too narrow. We have tested no fluoride, whose gap may be several eV too narrow.", "r²SCAN+U can choose the wrong magnetic order, or give one to a crystal that really has none."], "caution": "Some of these results are doubtful; see the notes after them.", "structure": {"cell": {"a": 5.093, "b": 5.317, "c": 17.023, "alpha": 83.61, "beta": 81.5, "gamma": 61.84}, "sites": [["V", "1a", 0, 0, 0], ["V", "1a", 0.1046, 0.1292, 0.6315], ["V", "1a", 0.2394, 0.2546, 0.2497], ["V", "1a", 0.3666, 0.4115, 0.8817], ["V", "1a", 0.4842, 0.5057, 0.5026], ["V", "1a", 0.6173, 0.6298, 0.1255], ["V", "1a", 0.7534, 0.7805, 0.7531], ["V", "1a", 0.8605, 0.8799, 0.3758], ["O", "1a", 0.2778, 0.6797, 0.9371], ["O", "1a", 0.935, 0.9595, 0.7164], ["F", "1a", 0.0331, 0.0358, 0.2829], ["F", "1a", 0.0258, 0.4073, 0.1588], ["F", "1a", 0.0251, 0.4428, 0.6916], ["F", "1a", 0.1932, 0.8202, 0.5653], ["F", "1a", 0.2088, 0.8546, 0.0914], ["F", "1a", 0.2113, 0.2144, 0.9661], ["F", "1a", 0.25, 0.6742, 0.4101], ["F", "1a", 0.2697, 0.2946, 0.5378], ["F", "1a", 0.4479, 0.071, 0.8197], ["F", "1a", 0.4658, 0.1015, 0.3407], ["F", "1a", 0.4593, 0.4686, 0.2153], ["F", "1a", 0.4937, 0.9165, 0.667], ["F", "1a", 0.531, 0.5453, 0.788], ["F", "1a", 0.554, 0.9331, 0.1881], ["F", "1a", 0.6856, 0.3278, 0.0619], ["F", "1a", 0.6985, 0.7189, 0.4691], ["F", "1a", 0.7205, 0.3384, 0.5942], ["F", "1a", 0.7695, 0.7986, 0.0363], ["F", "1a", 0.7678, 0.1623, 0.9108], ["F", "1a", 0.7772, 0.1967, 0.4382], ["F", "1a", 0.9305, 0.5706, 0.315], ["F", "1a", 0.9744, 0.5824, 0.8424]], "relaxed_in": "r²SCAN+U (U = 1 eV on V)", "starting_structure": "a calculated one from the Materials Project"}, "values": {"refractive_index_at_long_wavelengths": 1.74, "electronic_permittivity": 3.02, "refractive_index_at_589_nm": 1.83, "refractive_index_at_589_nm_by_polarisation": {"at 46° from a": 1.7, "at 41° from c": 1.86, "at 4° from b": 1.92}, "birefringence_at_long_wavelengths": 0.169, "birefringence_at_589_nm": 0.222, "abbe_number": 7.4, "onset_of_direct_absorption_at_1_per_μm_eV": 2.86, "onset_above_band_gap_eV": 0.09, "onset_of_direct_absorption_at_10_per_μm_eV": 3.17, "direct_absorption_at_589_nm_per_μm": 0, "efficiency_of_an_ideal_solar_cell_0.5_μm_thick_by_direct_absorption_percent": 6.2}, "ground_state": {"method": "r²SCAN+U", "program": "dft", "energy_above_hull_meV_per_atom": 0, "magnetic_order": "ferromagnetic", "kind_of_order_is_decided_in_this_method": false}, "notes_on_the_results": {"notes": ["Every transition is moved up by 1.47 eV, which makes the least direct gap 2.79 eV, as in HSE06. That is also its band gap, to within 0.02 eV. The calculated cell is nearly 4 copies of a smaller one, whose bands it folds together, so the least direct gap here may be an indirect gap of that smaller cell.", "The transition across r²SCAN+U's least direct gap, at the zone-boundary point k = (0, 0, 0.5) in this cell's folded zone, is forbidden or nearly so: its Kane energy 2|p|²/m is under 0.01 eV. No transition at that point up to 3.0 eV higher has a mean Kane energy of 1 eV.", "The polarisations' onsets lie close together: their spread, from where one reaches 1 per μm to where all do, is 0.02 eV.", "Up to 10 eV, the mean ε₂, smoothed by 0.1 eV, has peaks of 3.3 at 3.5 eV, 0.88 at 6.4 eV and 2.0 at 7.1 eV.", "Sunlight (AM1.5G) offers 3.3 mA/cm² above the band gap of 2.78 eV, of which a film 500 nm thick on a mirror, with no reflection at its front, absorbs 2.7. With only the radiative loss of a perfect absorber with that gap, a film's efficiency would be 6.2%. That is as uncertain as the absorption near the edge.", "The shift exceeds the gap that it corrects, so the strength of the absorption near the edge is uncertain. Where that absorption is strong, the index is uncertain too, even at long wavelengths. In a magnet one shift for all transitions is crude, and those within an ion's own shell, which colour many such crystals, are missing.", "The remaining notes are on the crystal's structure and ground state.", "The magnetic order is undecided, since the lowest states are too close to rank with confidence."]}, "run_times": {"this_property": ["HSE06 single point with band energies (32 atoms, 16 k-points, bands at 4 k-points, spin-polarised): 5.2 min on 16 vCPUs (Intel Xeon).", "r²SCAN+U single point with independent-particle optics (32 atoms, 112 k-points, 272 bands, k·p interpolation between the k-points, spin-polarised): 10 min on 16 vCPUs (Intel Xeon).", "r²SCAN+U single point with independent-particle optics (32 atoms, 112 k-points, 1 k-point for the optics, 81 empty bands, spin-polarised): 9.9 min on 16 vCPUs (Intel Xeon).", "Together these used 6.7 vCPU-hours."]}}